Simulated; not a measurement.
{"formula": "Zr2Si0.5Rh0.5", "space_group": "I4/mcm", "property": "random alloy", "of": {"alloy": "Zr2Si1-xRhx", "x": 0.5}, "method": {"name": "r²SCAN on a special quasirandom cell of 60 atoms, at 0 K and without the entropy of mixing", "program": "The DFT code, and icet 4.0 for the arrangement", "known_error": "We have no test on such alloys, and in our tests on eight alloys of two metals, the mixing energy missed the measured or fitted one by 17 meV per atom on average, and by 48 in Cu–Au."}, "notes": ["Those differ slightly, which adds to the error of any difference between the runs, and can by itself fail a check.", "The distances are means over each shared site's 10 nearest atoms.", "The formation energy is relative to ω-Zr (lower in r²SCAN than its usual form), fcc Rh and diamond Si."], "caution": "Some of these results are doubtful; see the notes after them.", "structure": {"cell": {"a": 6.584, "c": 5.416}, "sites": [["Zr", "8h", 0.1602, 0.6602, 0], [{"Si": 0.5, "Rh": 0.5}, "4a", 0, 0, 0.25]], "relaxed_in": "r²SCAN", "starting_structure": "one between the relaxed Zr2Si and Zr2Rh, both begun in the structure of Zr2Si, which is a measured one from the Crystallography Open Database"}, "values": {"mixing_energy_meV_per_atom": 28.4, "interaction_parameter_eV_per_shared_site": 0.341, "formation_energy_eV_per_atom": -0.677, "net_spin_moment_μB_per_atom": 0.0, "density_g_per_cm3": 7.01, "volume_Å3_per_atom": 19.57, "volume_above_vegards_law_percent": -0.4, "mean_nearest_neighbour_distances_Å": {"Zr–Si": 2.81, "Zr–Rh": 2.83, "Si–Si": 2.72, "Si–Rh": 2.7, "Rh–Rh": 2.71}}, "ground_state": {"method": "r²SCAN", "program": "dft", "energy_above_hull_meV_per_atom": 32}, "notes_on_the_results": {"notes": ["Among measured and predicted phases the hull is of Zr2Si (I4/mcm) and Zr2Rh (I4/mmm), and lies 4 meV per atom below the end members in this structure, from which the mixing energy is taken.", "The mixing energy takes the end members on the cell's own k-points, and would be 28.3 meV per atom with them on their usual meshes. In our tests on small cells of metals, the k-points left errors of up to 4 meV per atom in the mixing energy.", "Neither end member was found to have moments, and the cell was started with parallel spins on Rh. Another cell, which was started without spin, gave a mixing energy of 28.4 meV per atom, at x = 0.5. No other start was tried, so a lower state may exist.", "The cell ended with next to no moment.", "The structure is the supercell's average, in Zr2Si's symmetry, and the atoms lie up to 0.07 Å from its sites. A learned potential took the relaxation's first steps, and DFT finished it.", "The Zr₂Rh on the hull lies 7 meV per atom below a measured form, which is in space group I4/mcm (COD 1524522).", "Another structure of this formula, one from Alexandria in space group I422, lies 4 meV per atom below the crystal, which counts as a tie, and has nearly the same volume."]}, "run_times": {"this_property": ["r²SCAN single point, 23 runs: from 5 s (6 atoms, 96 k-points, spin-polarised) to 55 s (6 atoms, 256 k-points, spin-polarised, light settings) on 4 vCPUs, summing to 7.8 min.", "r²SCAN single point, 3 runs: from 26 s (6 atoms, 1,000 k-points) to 4.6 min (60 atoms, 100 k-points) on 16 vCPUs (AMD EPYC), summing to 9.2 min.", "r²SCAN relaxation, 5 runs (6 atoms): from 6 s (7×7×7 k-mesh, 5 steps) to 22 s (96 k-points, spin-polarised, 6 steps) on 4 vCPUs (AMD EPYC), summing to 66 s.", "r²SCAN relaxation, 2 runs: 5 s (6 atoms, 768 k-points, 4 steps) and 4.2 min (60 atoms, 48 k-points, 5 steps) on 16 vCPUs (AMD EPYC).", "r²SCAN single point with band energies, 2 runs (6 atoms, 360 k-points): 8 s (bands at 216 k-points) and 15 s (bands at 163 k-points) on 4 vCPUs.", "The learned potential PET-MAD, first guess at the structure, which DFT may not use (6 atoms): 9 s on 4 vCPUs (Intel Xeon).", "The learned potential PET-OMat, relaxations of the shaken end members, with the choice of their supercell (60 atoms): 15 s on 4 vCPUs (Intel Xeon).", "icet and the learned potential PET-OMat, search for a special quasirandom structure, and its relaxation to start DFT from (60 atoms): 18 s on 4 vCPUs (Intel Xeon).", "r²SCAN relaxation, 2 runs (60 atoms, 48 k-points, spin-polarised, 7 steps): 89 to 98 min each on 16 vCPUs (AMD EPYC).", "Together these used 54 vCPU-hours.", "Its runs, timed or not, include those on its pure end members."]}}